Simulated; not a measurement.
{"formula": "Ir2Cu3Zn4", "space_group": "C2/m", "property": "plasma frequency and Fermi velocity", "method": {"name": "r²SCAN", "program": "The DFT code and BoltzTraP2 26.3.1", "known_error": "In our tests on 28 metals, its plasma frequencies missed the measured ones by 13% in the median and were mostly too high, most of all in the magnets Fe and FeSn, at 1.7 and 2.6 times the measured."}, "notes": ["BoltzTraP2 interpolated the bands from 1352 irreducible k-points. The sums over the Fermi surface are at 300 K, without spin–orbit coupling. The plasma frequency is Drude's, unscreened. All electrons are taken to have one mean free path λ, which isn't calculated. Correlations that make electrons heavier are left out."], "structure": {"cell": {"a": 7.881, "b": 3.859, "c": 7.867, "beta": 102.65}, "sites": [["Ir", "4i", 0.3344, 0, 0.7795], ["Cu", "2a", 0, 0, 0], ["Cu", "4i", 0.3325, 0, 0.442], ["Zn", "4i", 0.0043, 0, 0.3366], ["Zn", "4i", 0.3327, 0, 0.111]], "relaxed_in": "r²SCAN", "starting_structure": "a calculated one from the Alexandria database"}, "values": {"plasma_frequency_eV": 5.17, "rms_fermi_velocity_1e5_m_per_s": 6.35, "resistivity_times_mean_free_path_1e-16_ohm_m2": 13.0, "lowest_plasma_frequency_eV": 3.49, "highest_plasma_frequency_eV": 6.11, "resistivity_times_mean_free_path_along_best_axis_1e-16_ohm_m2": 9.93, "resistivity_times_mean_free_path_along_worst_axis_1e-16_ohm_m2": 24.0}, "ground_state": {"method": "r²SCAN", "program": "dft", "energy_above_hull_meV_per_atom": 57, "magnetic_order": "none"}, "notes_on_the_results": {"notes": ["The plasma frequency is 6.11 eV at 5° from a, 5.55 along b and 3.49 at 5° from the normal to the ab plane, with a root mean square of 5.17. On their own k-mesh, these sums have 0.33 states per eV and atom at the Fermi level.", "The resistivity times λ is 9.93 × 10⁻¹⁶ Ω m² at 4° from a, 11.2 along b and 24.0 at 4° from the normal to the ab plane, with a harmonic mean of 13.0."]}, "run_times": {"this_property": ["r²SCAN single point with band energies, 5 runs (9 atoms, 384 k-points): from 13 s (bands at 181 k-points) to 21 s (bands at 1,352 k-points) on 16 vCPUs (AMD EPYC), summing to 91 s.", "BoltzTraP2, band interpolation and Boltzmann transport, 3 runs (9 atoms, 6 bands): from 10 s (181 irreducible k-points) to 18 s (1,352 irreducible k-points) on 4 vCPUs (AMD EPYC), summing to 40 s.", "Together these used 27 vCPU-minutes."]}}